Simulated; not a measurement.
{"formula": "Ag2HgGeO4", "space_group": "Fmm2", "property": "effective masses", "method": {"name": "HSE06 with spin–orbit coupling and without phonons, as the bare bands' conductivity masses, averaged over each edge's carriers at 300 K", "program": "dft"}, "notes": ["Coordinates of k are in the reciprocal axes of the conventional cell.", "The remaining notes are on the crystal's structure and ground state.", "r²SCAN puts Cu's and Ag's filled d levels too high, so such a compound's gap is typically 0.8 to 1.5 eV too narrow, and can close."], "caution": "Some of these results are doubtful; see the notes after them.", "values": {"electron_mass_mₑ": 0.26, "electron_mass_in_the_lightest_direction_mₑ": 0.18, "electron_mass_in_the_heaviest_direction_mₑ": 0.34, "electron_density_of_states_mass_mₑ": 0.27, "effective_density_of_conduction_states_at_300_K_per_cm3": 3.5e+18, "hole_mass_mₑ": 2.6, "hole_mass_in_the_lightest_direction_mₑ": 1.9, "hole_mass_in_the_heaviest_direction_mₑ": 4.4, "hole_density_of_states_mass_mₑ": 4.1, "effective_density_of_valence_states_at_300_K_per_cm3": 2.1e+20}, "structure": {"cell": {"a": 6.661, "b": 6.844, "c": 10.677}, "sites": [["Ag", "8b", 0.25, 0.25, 0], ["Hg", "4a", 0, 0, 0.2181], ["Ge", "4a", 0, 0, 0.7631], ["O", "8c", 0, 0.201, 0.658], ["O", "8d", 0.2179, 0, 0.8548]], "relaxed_in": "r²SCAN", "starting_structure": "a calculated one from the Alexandria database"}, "ground_state": {"method": "r²SCAN", "program": "dft", "energy_above_hull_meV_per_atom": 72, "magnetic_order": "none"}, "notes_on_the_results": {"notes": ["Electrons at 300 K, from the DFT code's levels in HSE06, with spin–orbit coupling. The sums are on a k-mesh of 42,240 points, which is filled where there are carriers. HSE06's levels were found at 70 distinct points, and give a gap of 0.86 eV. The electrons lie in one valley at Γ.", "Over all their valleys, the conductivity mass is 0.18 mₑ along b, 0.34 along c and 0.34 along a, with a harmonic mean of 0.26. The density-of-states mass is 0.27 mₑ, and so the complexity factor is 1.0, which is that mass over the conductivity mass's harmonic mean in all three directions, both unrounded, to the power 3/2. Among the calculated states within 0.1 eV of the edge, the next band lies at least 4.91 eV higher at the same wavevector.", "By our limits, HSE06 was made self-consistent on a thinned k-mesh here. In our tests such a mesh left light masses up to 7% off where the direct gap was under 0.8 eV.", "Holes at 300 K, from the DFT code's levels in HSE06, with spin–orbit coupling. The sums are on a k-mesh of 2,400 points, which is filled where there are carriers. HSE06's levels were found at 475 distinct points, and give a gap of 0.81 eV. Of the holes, 91% lie in four valleys near k = (0.6, 0.5, 0) and 8% in one valley at the zone-boundary point k = (1, 0, 0), 0.06 eV further from the gap. At the edge the first two levels, usually one band's two spins, lie 0.12 eV apart. The density-of-states mass allows for that, and the distance to the next band is taken from their mean.", "Over all their valleys, the conductivity mass is 1.91 mₑ along b, 2.44 along a and 4.36 along c, with a harmonic mean of 2.58. The density-of-states mass is 4.07 mₑ, and so the complexity factor is 2.0, which is that mass over the conductivity mass's harmonic mean in all three directions, both unrounded, to the power 3/2. Among the calculated states within 0.1 eV of the edge and the valleys within 0.2 eV, the next band lies at least 0.12 eV lower at the same wavevector.", "HSE06 can misplace one valley against another by 0.1 eV. The assured values, the least that are left with any one moved that far, though none beyond 0.2 eV is moved towards the edge, are 3.80 mₑ for the density-of-states mass and 1.1 for the complexity factor. With such a move either way, of the farther valleys too, or with none, the conductivity mass is estimated at 1.87 to 2.43 mₑ in whichever direction is then lightest, and 4.28 to 5.18 in the heaviest."], "on_the_method": {"known_error": "We have no test on so narrow a gap, and in our tests on 15 crystals without moments and with gaps over 1 eV, HSE06's electron masses were typically 10% from the measured ones, while holes' are less sure."}}, "run_times": {"this_property": ["HSE06 single point with band energies, 2 runs (8 atoms, 128 k-points, bands at 4 k-points): 24 to 81 s each on 16 vCPUs (AMD EPYC).", "HSE06 single point (8 atoms, 128 k-points): 19 s on 16 vCPUs (AMD EPYC).", "r²SCAN single point with band energies, 2 runs (8 atoms, 45 k-points, bands at 89 k-points): 14 to 15 s each on 4 vCPUs (AMD EPYC).", "HSE06+SOC single point with band energies, 40 runs (8 atoms, 75 k-points): from 2.3 min (bands at 13 k-points) to 4.0 min (bands at 17 k-points) on 16 vCPUs (AMD EPYC), summing to 2.1 h.", "Together these used 34 vCPU-hours."]}}